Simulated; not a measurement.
{"material": "amorphous SiO₂/largely crystalline HfO₂ with an oxide layer of 50% In and 50% Sc", "family": "dipole layers between amorphous silica and largely crystalline hafnia", "design": {"dopant": "In", "codopant": "Sc", "share": 50}, "added_cations_1e14_per_cm2": {"In": 3.63, "Sc": 3.63}, "method": "Learned potentials made this structure. NEP89 quenched the two films, and PET-MAD relaxed them, and then, with every mass set to 25 u, melted the middle of the stack at 5000 K, held it at 3200 K for 4.5 ps, cooled it to 1400 K in 9 ps and then to 100 K, and relaxed it. r²SCAN at 500 eV (PAW, Γ point, dipole correction) then relaxed it for up to 12 steps, towards 0.12 eV/Å. Atoms tagged 0 stayed where the potentials put them, and those tagged 2 moved as one body. The undoped stacks' and crystalline oxides' values were calculated beforehand in the DFT code, with the same PAW files. A threshold shift is the vacuum step of a blank, which is the same stack with a layer of HfO₂, less this stack's.", "check_against_measurements": "This method missed its check: for six elements, differences between mean shifts were 0.32 V off, where 0.25 was allowed and predicting no change gives 0.44. That supports a large change's direction, and not its size. The other quantities are unchecked. No measured shift was compared for In. Measured with Sc alone, in other stacks: −0.05 V for a whole film of its oxide, with fixed charge taken out (Adachi et al., ECS Transactions 11(4), 157, 2007).", "limits": "There is no silicon channel, gate metal or fixed charge, and the layer was put at the interface by hand. The potentials have no explicit long-range electrostatics. PET-MAD's energies favour large dipoles more than r²SCAN's do, so it probably exaggerates differences between layers. The slab's free faces can set its gap. The melt's height is fixed by an assumed volume for each oxide, which the added thickness mostly repeats.", "note": "This is one small glass. Its step scatters from glass to glass by 0.6 to 1.2 V, depending on the layer, so only the mean of many is a prediction. A state's shares are as the DFT code divides it among the atoms, and another division would give other shares.", "zero_of_the_shifts": "The blank only adds HfO₂ to HfO₂, which should shift nothing, yet its vacuum step lies 0.26 ± 0.05 V from that of the stack with no layer, for an unknown cause. So the zero of these shifts is unsure by about that much, and those from the blank were mostly more negative than the measured ones. This layer's mean shift is negative from the blank and positive from the stack with no layer, so the calculation doesn't show which way it moves a threshold.", "threshold_shift_of_all_cells_V": {"mean": -0.08, "standard_error": 0.066, "cells": 127, "mean_from_the_stack_with_no_layer": 0.192}, "r2SCAN": {"vacuum_step_hafnia_less_silica_eV": -0.737, "slab_gap_eV": 3.048, "highest_filled_state_shares": {"Si": 0.0, "O": 0.95, "Hf": 0.04, "Sc": 0.0, "In": 0.0}, "lowest_empty_state_shares": {"Si": 0.04, "O": 0.51, "Hf": 0.02, "Sc": 0.03, "In": 0.4}, "threshold_shift_V": -0.655, "largest_force_left_eV_per_angstrom": 0.191, "dopants": {"In": {"effective_coordination_number": 4.86, "oxygen_bond_angstrom": 2.153, "share_of_its_oxygens_on_Si": 0.25, "share_of_its_oxygens_on_Hf": 0.69}, "Sc": {"effective_coordination_number": 4.84, "oxygen_bond_angstrom": 2.065, "share_of_its_oxygens_on_Si": 0.45, "share_of_its_oxygens_on_Hf": 0.55}}, "Si_O_Si_bridges": 43, "oxygens_on_one_Si": 10, "O_O_bonds": 0}, "structure_from_the_learned_potentials": {"cell_angstrom": [10.5, 10.5, 29.0], "elements": "Si O O O O O O O O O Si Si O Si O O O O O Si O O Si Si Si O O Si O O O O O Si Si Si Si O O O Si O Si O O Si O Si O O O O O O O Si Si O O Si O Si Si O O Si O O O O O Si Hf Hf O Hf Hf O O O Hf O Hf O O O O O O O O O O O Hf Hf O O O O O O O O O O O Hf O O O Hf O Hf Hf O Hf O O Hf O Hf Hf O O Hf O O Hf O O Hf Hf O Hf O O O Hf O Hf O O Hf Sc O Sc Sc In O O In O O O Sc O O In O O In O O", "tags": "01001000000011111010000110011010001111010101011010101011001001100001111011121212221222222221112211222112122112121211121212221112211121211112122111111111111111111111", "positions_angstrom": [[1.001, 0.464, 6.401], [0.008, 0.857, 10.471], [0.733, 9.462, 5.775], [10.414, 1.648, 6.06], [5.891, 3.869, 17.61], [9.079, 9.995, 8.739], [3.467, 5.588, 7.614], [7.79, 6.24, 5.413], [2.524, 7.428, 5.788], [0.857, 7.606, 7.726], [3.625, 1.691, 6.865], [9.263, 5.832, 5.996], [6.314, 1.876, 12.472], [4.413, 7.97, 10.558], [9.833, 9.799, 15.614], [7.456, 6.706, 11.78], [7.186, 9.003, 13.332], [1.061, 4.887, 7.963], [9.181, 1.808, 12.48], [0.24, 6.236, 8.356], [2.949, 3.075, 7.352], [9.174, 3.035, 8.093], [0.988, 7.881, 6.124], [8.32, 5.362, 11.486], [2.461, 3.826, 11.464], [4.939, 6.402, 5.465], [7.831, 2.153, 6.035], [0.266, 1.493, 11.917], [0.399, 6.531, 9.95], [4.55, 7.909, 7.545], [4.728, 1.409, 10.469], [6.599, 3.22, 8.093], [0.977, 0.293, 8.007], [2.572, 4.368, 8.226], [7.736, 2.474, 11.941], [0.103, 10.29, 9.266], [1.317, 7.717, 10.659], [7.384, 9.073, 10.631], [10.41, 6.859, 5.403], [5.175, 8.104, 11.991], [3.802, 6.824, 6.58], [7.78, 2.351, 10.328], [9.294, 2.764, 6.469], [8.191, 4.806, 9.933], [5.089, 1.95, 6.197], [6.845, 8.228, 11.959], [2.737, 4.069, 9.838], [7.906, 3.385, 9.07], [7.715, 4.062, 12.404], [3.947, 0.714, 8.098], [4.252, 0.498, 13.039], [9.305, 6.053, 7.62], [0.905, 9.077, 9.916], [6.349, 5.993, 7.575], [2.103, 5.138, 12.292], [4.702, 1.721, 12.044], [7.565, 9.588, 9.069], [6.233, 4.165, 5.638], [2.915, 7.41, 10.469], [6.339, 5.727, 5.968], [6.504, 0.295, 8.843], [4.93, 0.335, 9.298], [2.211, 6.797, 15.933], [2.498, 0.951, 5.953], [7.126, 8.416, 8.05], [6.422, 2.822, 6.506], [9.533, 4.225, 5.744], [9.684, 5.516, 12.343], [5.464, 7.007, 9.775], [3.779, 3.055, 12.14], [4.436, 9.423, 9.871], [5.906, 7.376, 8.28], [1.396, 3.292, 15.781], [1.855, 3.019, 19.427], [6.089, 1.325, 19.328], [8.778, 7.036, 23.168], [4.936, 8.078, 19.536], [1.774, 8.29, 21.583], [3.286, 7.052, 19.335], [1.777, 0.315, 21.778], [3.526, 9.702, 22.067], [5.276, 8.29, 21.585], [8.668, 8.134, 15.975], [0.03, 5.886, 23.591], [3.526, 3.079, 23.538], [8.777, 5.563, 21.782], [0.027, 8.326, 23.54], [5.275, 3.039, 21.582], [7.022, 3.078, 23.538], [7.026, 8.328, 23.543], [3.528, 0.639, 23.592], [4.086, 9.674, 15.347], [10.31, 3.418, 14.552], [4.947, 9.379, 17.939], [3.527, 4.451, 22.067], [0.027, 9.7, 22.07], [0.183, 1.692, 16.339], [9.589, 6.642, 14.874], [0.027, 3.077, 23.536], [7.026, 0.638, 23.597], [1.777, 3.04, 21.582], [7.036, 9.164, 19.809], [0.168, 4.325, 19.924], [3.527, 5.888, 23.594], [6.944, 9.357, 16.161], [8.776, 8.29, 21.585], [5.278, 0.314, 21.778], [3.596, 0.564, 17.065], [1.825, 7.859, 14.706], [5.276, 5.565, 21.779], [0.821, 0.568, 13.181], [7.026, 9.701, 22.072], [1.305, 7.027, 17.309], [1.778, 7.035, 23.165], [0.06, 5.601, 18.275], [0.222, 1.749, 19.15], [6.826, 10.455, 18.09], [8.776, 0.314, 21.783], [8.795, 9.482, 17.908], [5.277, 1.786, 23.166], [0.153, 7.033, 19.674], [8.776, 1.786, 23.167], [5.276, 7.036, 23.168], [7.025, 5.889, 23.592], [3.526, 4.102, 19.971], [5.274, 3.098, 19.4], [7.024, 4.102, 19.95], [0.027, 0.638, 23.592], [1.778, 1.787, 23.165], [3.772, 6.841, 16.225], [10.486, 9.558, 19.838], [1.847, 8.382, 19.334], [7.025, 4.452, 22.067], [3.436, 9.502, 20.021], [0.028, 4.451, 22.066], [8.926, 4.456, 17.881], [5.981, 6.875, 18.27], [7.678, 1.293, 14.775], [8.979, 8.246, 19.495], [1.779, 5.565, 21.775], [10.407, 0.314, 17.749], [3.523, 8.329, 23.537], [8.776, 3.04, 21.583], [7.177, 5.464, 17.347], [8.919, 4.824, 14.283], [1.383, 4.046, 17.661], [0.895, 6.322, 13.376], [9.666, 1.057, 14.665], [6.036, 10.431, 14.464], [1.08, 7.93, 12.224], [8.28, 1.51, 17.849], [7.043, 2.522, 16.345], [8.861, 6.96, 17.781], [5.559, 1.067, 16.642], [1.798, 9.959, 17.762], [5.354, 7.93, 16.43], [2.774, 1.825, 15.745], [3.37, 1.918, 18.572], [8.834, 2.942, 19.401], [7.516, 4.342, 15.57], [6.987, 6.844, 15.865], [2.496, 9.76, 13.943], [1.737, 5.352, 15.248], [1.206, 2.764, 11.657]]}, "structure_after_r2SCAN": {"cell_angstrom": [10.5, 10.5, 29.0], "elements": "Si O O O O O O O O O Si Si O Si O O O O O Si O O Si Si Si O O Si O O O O O Si Si Si Si O O O Si O Si O O Si O Si O O O O O O O Si Si O O Si O Si Si O O Si O O O O O Si Hf Hf O Hf Hf O O O Hf O Hf O O O O O O O O O O O Hf Hf O O O O O O O O O O O Hf O O O Hf O Hf Hf O Hf O O Hf O Hf Hf O O Hf O O Hf O O Hf Hf O Hf O O O Hf O Hf O O Hf Sc O Sc Sc In O O In O O O Sc O O In O O In O O", "tags": "01001000000011111010000110011010001111010101011010101011001001100001111011121212221222222221112211222112122112121211121212221112211121211112122111111111111111111111", "positions_angstrom": [[1.001, 0.464, 6.401], [-0.037, 0.959, 10.376], [0.733, 9.462, 5.775], [10.414, 1.648, 6.06], [5.328, 3.725, 17.252], [9.079, 9.995, 8.739], [3.467, 5.588, 7.614], [7.79, 6.24, 5.413], [2.524, 7.428, 5.788], [0.857, 7.606, 7.726], [3.625, 1.691, 6.865], [9.263, 5.832, 5.996], [6.224, 1.977, 12.382], [4.45, 8.049, 10.614], [9.487, 9.595, 15.33], [7.467, 6.688, 11.655], [7.37, 8.77, 13.407], [1.061, 4.887, 7.963], [9.028, 1.786, 12.366], [0.24, 6.236, 8.356], [2.949, 3.075, 7.352], [9.174, 3.035, 8.093], [0.988, 7.881, 6.124], [8.275, 5.338, 11.364], [2.384, 3.81, 11.437], [4.939, 6.402, 5.465], [7.831, 2.153, 6.035], [0.134, 1.503, 11.868], [0.43, 6.573, 9.946], [4.55, 7.909, 7.545], [4.716, 1.557, 10.358], [6.599, 3.22, 8.093], [0.977, 0.293, 8.007], [2.572, 4.368, 8.226], [7.631, 2.489, 11.844], [0.09, 10.318, 9.258], [1.321, 7.766, 10.678], [7.431, 9.106, 10.656], [10.41, 6.859, 5.403], [5.271, 8.164, 12.023], [3.802, 6.824, 6.58], [7.748, 2.323, 10.257], [9.294, 2.764, 6.469], [8.165, 4.823, 9.824], [5.089, 1.95, 6.197], [6.939, 8.201, 11.959], [2.686, 4.032, 9.82], [7.906, 3.385, 9.07], [7.574, 4.084, 12.242], [3.947, 0.714, 8.098], [4.228, 0.513, 12.836], [9.305, 6.053, 7.62], [0.894, 9.136, 9.968], [6.349, 5.993, 7.575], [2.032, 5.167, 12.182], [4.648, 1.784, 11.95], [7.565, 9.588, 9.069], [6.233, 4.165, 5.638], [2.933, 7.52, 10.58], [6.339, 5.727, 5.968], [6.504, 0.295, 8.843], [4.936, 0.386, 9.297], [1.746, 6.462, 15.856], [2.498, 0.951, 5.953], [7.126, 8.416, 8.05], [6.422, 2.822, 6.506], [9.533, 4.225, 5.744], [9.642, 5.367, 12.179], [5.446, 7.064, 9.784], [3.701, 3.088, 12.11], [4.457, 9.5, 9.939], [5.906, 7.376, 8.28], [0.962, 3.012, 15.58], [1.265, 2.763, 19.106], [5.432, 1.134, 18.908], [8.178, 6.793, 22.81], [4.373, 7.88, 19.185], [1.175, 8.047, 21.226], [2.77, 6.794, 19.072], [1.178, 0.072, 21.42], [2.927, 9.459, 21.709], [4.677, 8.047, 21.228], [8.105, 8.05, 15.425], [-0.569, 5.643, 23.233], [2.927, 2.836, 23.18], [8.178, 5.32, 21.424], [-0.572, 8.083, 23.182], [4.676, 2.796, 21.224], [6.424, 2.835, 23.18], [6.427, 8.085, 23.185], [2.929, 0.396, 23.234], [3.47, 9.406, 15.02], [9.891, 3.197, 14.38], [4.378, 9.189, 17.575], [2.928, 4.208, 21.709], [-0.572, 9.458, 21.712], [-0.275, 1.473, 16.164], [9.144, 6.475, 14.647], [-0.572, 2.834, 23.178], [6.427, 0.396, 23.239], [1.178, 2.798, 21.224], [6.459, 8.996, 19.466], [-0.466, 4.07, 19.593], [2.928, 5.645, 23.236], [6.353, 9.212, 15.826], [8.177, 8.047, 21.228], [4.68, 0.072, 21.42], [3.051, 0.3, 16.771], [1.298, 7.535, 14.705], [4.676, 5.322, 21.421], [0.512, 0.454, 13.064], [6.427, 9.458, 21.714], [0.818, 6.718, 17.184], [1.179, 6.792, 22.808], [-0.574, 5.359, 17.99], [-0.345, 1.484, 18.879], [6.269, 10.263, 17.751], [8.177, 0.071, 21.425], [8.216, 9.248, 17.517], [4.678, 1.543, 22.808], [-0.492, 6.778, 19.396], [8.177, 1.543, 22.809], [4.677, 6.793, 22.81], [6.426, 5.646, 23.234], [2.93, 3.871, 19.617], [4.69, 2.932, 19.035], [6.434, 3.879, 19.61], [-0.572, 0.395, 23.234], [1.179, 1.544, 22.807], [3.303, 6.511, 16.117], [9.899, 9.3, 19.449], [1.276, 8.063, 19.021], [6.426, 4.209, 21.709], [2.842, 9.263, 19.65], [-0.571, 4.208, 21.708], [8.317, 4.194, 17.518], [5.489, 6.734, 17.93], [7.313, 1.119, 14.601], [8.362, 8.006, 19.105], [1.18, 5.322, 21.417], [9.892, 0.013, 17.498], [2.924, 8.086, 23.179], [8.177, 2.797, 21.225], [6.63, 5.34, 16.958], [8.564, 4.659, 14.139], [0.814, 3.838, 17.4], [0.685, 6.128, 13.261], [9.26, 0.915, 14.467], [5.551, 10.4, 14.303], [0.996, 7.94, 12.254], [7.713, 1.293, 17.564], [6.544, 2.392, 16.079], [8.296, 6.717, 17.43], [5.017, 0.898, 16.239], [1.265, 9.669, 17.432], [4.783, 7.764, 16.048], [2.277, 1.532, 15.402], [2.742, 1.697, 18.196], [8.254, 2.712, 19.071], [7.012, 4.186, 15.204], [6.421, 6.702, 15.464], [1.731, 9.368, 13.856], [1.297, 5.072, 15.066], [1.126, 2.757, 11.724]]}, "run_times": ["melt and quench of 2 cells with the learned potential PET-MAD, 64 runs (164 atoms): 2,557 to 7,213 s each on 4 vCPUs (AMD EPYC, Intel Xeon).", "r²SCAN relaxation, 128 runs (164 atoms): 101 to 719 s each on 16 vCPUs (AMD EPYC, Intel Xeon).", "HSE06 single point, 4 runs (164 atoms): 594 to 761 s each on 16 vCPUs (AMD EPYC, Intel Xeon)."]}